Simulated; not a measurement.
{"formula": "MgHgSn2As4", "space_group": "I-4", "property": "spin–orbit splittings at the band edges", "method": {"name": "r²SCAN with spin–orbit coupling", "program": "dft", "known_error": "In our tests on 11 semiconductors with no atom heavier than tellurium, r²SCAN's split-off energies were typically 5% under the measured ones (in Carrier and Wei, arXiv:cond-mat/0403409), while its gaps are usually too narrow, and its spin splittings have had only one test against measurement (Sakano et al., arXiv:1205.3005)."}, "notes": ["The bands, and so the gap, were made self-consistent with spin–orbit coupling, with no atom moved.", "The remaining notes are on the crystal's structure and ground state.", "The ground state's two gaps alone don't show whether spin–orbit coupling has inverted the bands."], "caution": "Some of these results are doubtful; see the notes after them.", "structure": {"cell": {"a": 6.097, "c": 11.915}, "sites": [["Mg", "2a", 0, 0, 0], ["Hg", "2c", 0, 0.5, 0.25], ["Sn", "2b", 0, 0, 0.5], ["Sn", "2d", 0, 0.5, 0.75], ["As", "8g", 0.2466, 0.2517, 0.8766]], "relaxed_in": "r²SCAN+rVV10", "starting_structure": "a calculated one from the Open Quantum Materials Database"}, "values": {"r²SCAN_gap_without_the_coupling_eV": 0.18, "r²SCAN_gap_with_the_coupling_eV": 0.1, "valence_top_at": "Γ", "conduction_bottom_at": "Γ", "valence_spin_splitting_meV": 0, "valence_spin_splitting_coefficient_α_eV_Å": 0.06, "conduction_spin_splitting_meV": 1, "conduction_spin_splitting_coefficient_α_eV_Å": 0.62}, "ground_state": {"method": "r²SCAN+rVV10", "program": "dft", "energy_above_hull_meV_per_atom": 13, "magnetic_order": "none"}, "notes_on_the_results": {"notes": ["In so narrow a gap the coupling may have inverted the bands, which this calculation doesn't check.", "r²SCAN's gap with the coupling, 0.10 eV, is well under HSE06's with spin–orbit coupling, 0.34, which can make the spin splittings many times too large.", "Without the coupling, the valence edge at Γ has three levels within 44 meV. With it, the second pair of levels there lies 30 meV lower than the first, and the third 345 meV lower. The closest fit to one threefold level has a split-off energy of 328 meV. That doesn't count as a value, since the coupling may have carried them past the other edge.", "Without the coupling, the conduction edge isn't a threefold level that lies clear of the other bands, so it gets no split-off energy.", "Spins at the valence edge: the band's two branches lie within 1 meV of each other. Near Γ they part by 2αk, with a linear coefficient α of 0.06 eV Å across [0 0 1] and next to nothing along it. The spins turn the opposite way to k as k goes round the point, in Dresselhaus's pattern. Their component along any one axis makes up at most 50% of their squared length, with each direction of k weighted by its splitting squared.", "Spins at the conduction edge: the band's two branches lie 1.3 meV apart. Near Γ they part by 2αk, with a linear coefficient α of 0.62 eV Å across [0 0 1] and next to nothing along it. The spins turn the opposite way to k as k goes round the point, in Dresselhaus's pattern. Their component along any one axis makes up at most 50% of their squared length, with each direction of k weighted by its splitting squared.", "The remaining notes are on the crystal's structure and ground state.", "In r²SCAN+rVV10, a gap as narrow as this crystal's is often half the real one, or less."]}, "run_times": {"this_property": ["r²SCAN single point, 2 runs (8 atoms): 5 s (4×4×4 k-mesh) and 12 s (200 k-points) on 4 vCPUs (AMD EPYC).", "r²SCAN single point with band energies, 3 runs (8 atoms, 5×5×5 k-mesh): from 9 s (bands at 3 k-points) to 26 s (bands at 97 k-points) on 4 vCPUs (AMD EPYC), summing to 45 s.", "r²SCAN+SOC single point with band energies (8 atoms, 75 k-points, with a search for the band edges): 68 s on 16 vCPUs (AMD EPYC).", "Together these used 22 vCPU-minutes."]}}